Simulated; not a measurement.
{"formula": "NbOF3", "space_group": "Cmcm", "property": "point defect", "of": {"defect": "W on Nb's site"}, "method": {"name": "HSE06 supercell at one k-point, with the atoms held where r²SCAN+rVV10 left them after a search in PBEsol, and corrected for its size", "program": "VASP 6.6.1, with our DFT code for the band gap and the permittivities, and pydefect 0.10.1 for the correction"}, "notes": ["Charges from +1 to −1 were calculated, in a supercell of 80 atoms whose images lie 11.1 Å apart. There, at one mean-value k-point, away from Γ, VASP relaxed ten defect structures with PBEsol, and then, with r²SCAN+rVV10, the best at each charge that the defect held. A relaxation stops, often at its first step in the second functional, once it is predicted to gain under 4 meV more in the first or 8 meV in the second, and that gain is counted. One that runs out of steps may have up to 50 meV left. The size correction (after Kumagai and Oba) uses a static permittivity of 5 to 161 by axis.", "Only the nearest neighbours are listed, so longer bonds may be left out.", "In such a compound of Nb, HSE06's gap may be too wide as well as too narrow, and the levels' depths err with it.", "Spin–orbit coupling is left out, though it is strong in the 5d shell of W, so any level or spin that involves that shell is less sure.", "The remaining notes are on the crystal's structure and ground state.", "In a wide-gap oxide of Ti, V, Nb, Ta, Mo or W, the gap in r²SCAN+rVV10 is typically 0 to 15% below the measured edge of absorption, by our tests."], "caution": "Some of these results are doubtful; see the notes after them.", "structure": {"cell": {"a": 8.184, "b": 5.575, "c": 5.615}, "sites": [["Nb", "4c", 0, 0.2236, 0.25], ["O", "4a", 0, 0, 0], ["F", "4b", 0, 0.5, 0], ["F", "8g", 0.224, 0.2902, 0.25]], "relaxed_in": "r²SCAN+rVV10", "starting_structure": "a calculated one from the Open Quantum Materials Database"}, "values": {"host_band_gap_eV": 4.04, "stable_charges": [1, 0], "further_charges_may_be_stable": true, "transition_levels": [{"charges": "+1/0", "above_valence_band_eV": 3.72, "below_conduction_band_eV": 0.32}]}, "ground_state": {"method": "r²SCAN+rVV10", "program": "our DFT code", "energy_above_hull_meV_per_atom": 0, "magnetic_order": "none"}, "notes_on_the_results": {"notes": ["VASP then ran HSE06 on three of the defect's structures and on the perfect cell, with the atoms held. Those are the states that were stable in r²SCAN or might become so, with any other spin that lay lowest in PBEsol but that neither of the two could hold, and the hybrid hasn't tested any other charge. The valence-band top is the perfect cell's highest level, moved by r²SCAN's step from its k-point to the true top, and the gap of 4.0 eV is HSE06's by our DFT code.", "As the Fermi level rises through the gap, the defect's charge goes from +1 to 0. (+1/0) lies 3.72 eV above the valence-band top and 0.32 eV below the conduction-band bottom. No negative state was found to be stable in the gap (but no starting structure put a second electron into the first one's distortion).", "Counting from the valence-band top, the study from r²SCAN+rVV10's energies, in the same gap, has (+1/0) at 3.46 eV. That study's energy at a charge of 0 isn't plain r²SCAN's, whose self-interaction tends to spread a carrier. The trapped electron's energy is taken from its orbital, as calculated in the same structure without that carrier. Not all of that study's levels are settled.", "At a charge of +1, it has 2 O at 1.78 Å and 4 F at 1.84 to 2.01 Å, where Nb had 4 F at 1.87 to 2.08 Å and 2 O at 1.88 Å. At a charge of 0, with one unpaired electron and 68% of the atoms' spin on one W and two Nb, it has 2 O at 1.82 Å and 4 F at 1.85 to 2.03 Å, where Nb had 4 F at 1.87 to 2.08 Å and 2 O at 1.88 Å.", "With self-interaction taken out, the study in r²SCAN traps an electron 0.59 eV from the conduction-band bottom, at a charge of 0. Methods can differ by half an eV or more on such a carrier, even on one structure.", "Where W has a partly filled d or f shell, its levels are less sure, since its structures and spins come from semilocal functionals, and a hybrid too can misplace such a shell. At a charge of −1 the extra electrons spread widely from each of the search's usual starting structures that settled in PBEsol, whose conduction band lies too low. So four distorted starting structures were relaxed again at a k-point where that band lies 0.74 eV higher. None gave a settled structure with those electrons localised in the gap. A DX centre isn't ruled out."], "on_the_method": {"known_error": "Twenty donors' levels were 0.13 eV from measured ones on average, but the eight deeper than 0.1 eV were 0.3 off and the worst 1.2."}}, "run_times": {"this_property": ["Our DFT code, r²SCAN single point, 2 runs (10 atoms): 5 s (72 k-points) and 8 s (300 k-points) on 4 vCPUs (AMD EPYC).", "Our DFT code, r²SCAN single point with band energies, 2 runs (10 atoms, 72 k-points): 7 s (bands at 4 k-points) and 9 s (bands at 92 k-points) on 4 vCPUs (AMD EPYC).", "Our DFT code, HSE06 single point (10 atoms, 48 k-points): 16 s on 16 vCPUs (AMD EPYC).", "Our DFT code, r²SCAN single point with band energies (10 atoms, 180 k-points, bands at 4 k-points): 6 s on 4 vCPUs (AMD EPYC).", "Our DFT code, r²SCAN DFPT Γ-point phonons, permittivity and Born charges with their ground state (10 atoms, 72 k-points, further k-points of its own for the field's response): 31 s on 16 vCPUs (AMD EPYC).", "pydefect, finite-size charge corrections, 16 runs: 2 to 4 s each on 4 vCPUs, summing to 39 s.", "Its runs, timed or not, include those on the perfect crystal, and the semilocal search for the defect's structures."]}}